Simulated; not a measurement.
{"formula": "Tl3YSc2Te6", "space_group": "C2/m", "property": "relaxed structure and formation energy", "method": {"name": "r²SCAN+rVV10", "program": "our DFT code"}, "notes": ["A learned potential took the relaxation's first steps, and DFT finished it. No distortion of lower symmetry was looked for, except any that an order of spins or orbitals brings, so the crystal may be unstable against one.", "The values with spin–orbit coupling rest on a further run, with no atom moved. All the others leave it out. In our tests on six compounds, our DFT code and VASP differed by 0.01 eV per atom on average in the coupling's effect on the formation energy.", "The hull is built from a list of measured and predicted phases of these elements, in the same method. Most of those were relaxed by a learned potential and then loosely by DFT, which in a few left the potential's cell as it was.", "In our tests the cohesive energies of 22 transition metals missed by 0.4 eV per atom on average, and a compound carries its elements' errors in proportion.", "Without spin–orbit coupling, which lowers free atoms of Tl, Pb, Bi and Po, the cohesive energy is too high.", "A label such as Tl1 counts that element's sites, in the structure's order.", "Our list of phases has no other structure of this formula, so none was compared.", "Its two gaps alone don't show whether spin–orbit coupling has inverted the bands.", "With spin–orbit coupling a gap in r²SCAN+rVV10 is usually too narrow, unless the bands are inverted, so it needn't be nearer the real one than the gap without."], "caution": "Some of these results are doubtful; see the notes after them.", "values": {"formation_energy_eV_per_atom": -1.129, "energy_above_hull_meV_per_atom": 5, "cohesive_energy_eV_per_atom": 4.03, "band_gap_eV": 0.37, "gap_is_direct": false, "least_direct_gap_eV": 0.81, "density_g_per_cm3": 6.71, "volume_Å3_per_atom": 32.11, "magnetic_order": "none", "formation_energy_with_spin_orbit_eV_per_atom": -1.09, "band_gap_with_spin_orbit_eV": 0.24, "least_direct_gap_with_spin_orbit_eV": 0.66, "dimensions_of_bonding": 3, "is_polar": false, "nearest_neighbours_Å": {"Sc–Te": 2.95, "Y–Te": 3.06, "Tl–Te": 3.37}, "neighbours": {"Tl1": "6 Te (2 at 3.37 and 4 at 3.44 Å) [TlTe₆ octahedron, angles 77 to 103°]", "Tl2": "6 Te (2 at 3.38, 2 at 3.42 and 2 at 3.44 Å) [TlTe₆ octahedron, angles 76 to 105°]", "Y": "6 Te (2 at 3.06 and 4 at 3.07 Å) [YTe₆ octahedron, angles 87 to 93°]", "Sc": "6 Te (2 at 2.95 and 4 at 2.96 Å) [ScTe₆ octahedron]", "Te1": "2 Sc at 2.95 Å, 1 Y at 3.06 Å and 3 Tl (1 at 3.37 and 2 at 3.42 Å)", "Te2": "2 Sc at 2.96 Å, 1 Y at 3.07 Å and 3 Tl (1 at 3.38 and 2 at 3.44 Å)"}, "lowest_mixture_of_other_formulas": [{"formula": "TlScTe2", "space_group": "R-3m", "share_of_atoms": 0.667, "formation_energy_eV_per_atom": -1.079, "structure_is_from": "the Materials Project"}, {"formula": "TlYTe2", "space_group": "R-3m", "share_of_atoms": 0.333, "formation_energy_eV_per_atom": -1.244, "structure_is_from": "the Materials Project"}], "energy_above_that_mixture_meV_per_atom": 5}, "structure": {"cell": {"a": 7.435, "b": 12.866, "c": 8.428, "beta": 107.08}, "sites": [["Tl", "2a", 0, 0, 0], ["Tl", "4g", 0, 0.3385, 0], ["Y", "2d", 0, 0.5, 0.5], ["Sc", "4h", 0, 0.1674, 0.5], ["Te", "4i", 0.2228, 0, 0.7053], ["Te", "8j", 0.2425, 0.3274, 0.7097]], "relaxed_in": "r²SCAN+rVV10", "before_relaxation": {"source": "a calculated one from the Alexandria database", "space_group": "C2/m", "cell": {"a": 7.501, "b": 12.98, "c": 8.52, "beta": 107.07}, "sites": [["Tl", "2a", 0, 0, 0], ["Tl", "4g", 0, 0.3381, 0], ["Y", "2d", 0, 0.5, 0.5], ["Sc", "4h", 0, 0.1674, 0.5], ["Te", "4i", 0.2222, 0, 0.7038], ["Te", "8j", 0.242, 0.3273, 0.7076]]}}, "notes_on_the_results": {"notes": ["With a gap as narrow as this crystal's, r²SCAN+rVV10 can put the wrong valley lowest, as it does in Ge.", "Through its 6 Te, each Tl shares edges with 6 Tl, 2 Y and 4 Sc, and corners with 2 Y and 4 Sc. Through its 6 Te, Y shares edges with 6 Tl and 6 Sc, and corners with 6 Tl. Through its 6 Te, Sc shares edges with 6 Tl, 3 Y and 3 Sc, and corners with 6 Tl.", "The formation energy is relative to hcp Tl, hcp Y (ferromagnetic in r²SCAN+rVV10, unlike the real metal; the moments lower that metal by about 40 meV per Y atom), hcp Sc (ferromagnetic in r²SCAN+rVV10, unlike the real metal; the moments lower that metal by about 40 meV per Sc atom) and trigonal Te.", "No moments survive from a start with parallel spins.", "The band gap is indirect, from the zone-boundary point k = (0, 0, 0.5) to the zone-boundary point k = (0, 1, 0.5). The least direct gap lies at the zone-boundary point k = (0, 0, 0.5). Here k is in the reciprocal axes of the conventional cell.", "In r²SCAN+rVV10, a gap as narrow as this crystal's is often half the real one, or less."], "on_the_method": {"known_error": "On compounds with a large volume per atom in our tests, it missed measured formation enthalpies by 0.06 eV per atom and volumes by 1.7% on average. Its competing phases and elements may have used any of our builds. Put on one zero, their energies agreed within 0.13 meV per atom in nine of ten, but about one magnetic run in fifty ended in another state."}}, "run_times": {"relaxation_and_ground_state": ["The learned potential PET-MAD, first guess at the structure, which DFT may not use (12 atoms): 8 s on 4 vCPUs (Intel Xeon).", "Our DFT code, r²SCAN+rVV10 single point, 2 runs (12 atoms): 17 s (32 k-points) and 28 s (3×3×3 k-mesh, spin-polarised) on 4 vCPUs (Intel Xeon).", "Our DFT code, r²SCAN+rVV10 single point (12 atoms, 128 k-points): 18 s on 16 vCPUs (Intel Xeon).", "Our DFT code, r²SCAN+rVV10 relaxation, 2 runs (12 atoms): 8 s (48 k-points, 6 steps) and 15 s (100 k-points, 2 steps) on 16 vCPUs.", "Our DFT code, r²SCAN+rVV10 single point with band energies, 4 runs (12 atoms, 63 k-points): from 3 s (bands at 10 k-points) to 12 s (bands at 27 k-points) on 16 vCPUs, summing to 31 s.", "Our DFT code, r²SCAN+rVV10+SOC single point with band energies, 2 runs (12 atoms, 32 k-points): 12 s (with a search for the band edges over many further k-points) and 23 s (bands at 11 k-points) on 16 vCPUs.", "Together these used 32 vCPU-minutes."]}}